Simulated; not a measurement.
{"formula": "MnNiRhGe", "space_group": "I-4m2", "property": "plasma frequency and Fermi velocity", "method": {"name": "r²SCAN", "program": "The DFT code and BoltzTraP2 26.3.1", "known_error": "In our tests on 28 metals, its plasma frequencies missed the measured ones by 13% in the median and were mostly too high, most of all in the magnets Fe and FeSn, at 1.7 and 2.6 times the measured."}, "notes": ["BoltzTraP2 interpolated the bands from 330 irreducible k-points. The sums over the Fermi surface are at 300 K, without spin–orbit coupling. The plasma frequency is Drude's, unscreened. All electrons are taken to have one mean free path λ, which isn't calculated. Correlations that make electrons heavier are left out.", "These are the figures of the magnetic order that is given, and can change much with that order.", "The remaining notes are on the crystal's structure and ground state.", "r²SCAN can give a metal moments that are too large, or that the real one lacks, and can choose the wrong order."], "structure": {"cell": {"a": 3.888, "c": 6.846}, "sites": [["Mn", "2a", 0, 0, 0], ["Ni", "2c", 0, 0.5, 0.25], ["Rh", "2d", 0, 0.5, 0.75], ["Ge", "2b", 0, 0, 0.5]], "relaxed_in": "r²SCAN", "starting_structure": "a calculated one from the Alexandria database"}, "values": {"plasma_frequency_eV": 5.33, "rms_fermi_velocity_1e5_m_per_s": 6.1, "resistivity_times_mean_free_path_1e-16_ohm_m2": 11.4, "lowest_plasma_frequency_eV": 4.2, "highest_plasma_frequency_eV": 7.07, "resistivity_times_mean_free_path_along_best_axis_1e-16_ohm_m2": 6.27, "resistivity_times_mean_free_path_along_worst_axis_1e-16_ohm_m2": 19.5, "spin_polarisation_of_current_percent": 40}, "ground_state": {"method": "r²SCAN", "program": "dft", "energy_above_hull_meV_per_atom": 38, "magnetic_order": "ferromagnetic"}, "notes_on_the_results": {"notes": ["The plasma frequency is 4.20 eV in the ab plane and 7.07 along c, with a root mean square of 5.33.", "The resistivity times λ is 19.5 × 10⁻¹⁶ Ω m² in the ab plane and 6.27 along c, with a harmonic mean of 11.4.", "The mean plasma frequency is 4.45 eV for the majority spin and 2.92 eV for the minority spin, which add in squares. In these sums the two spins have 0.19 and 0.19 states per eV and atom, with root-mean-square velocities of 7.27 and 4.69 × 10⁵ m/s. With one relaxation time, the current's spin polarisation is 40%, in favour of the majority spin."]}, "run_times": {"this_property": ["r²SCAN single point with band energies, 3 runs (4 atoms, 4,608 k-points, spin-polarised): from 17 s (bands at 163 k-points) to 18 s (bands at 320 k-points) on 16 vCPUs (AMD EPYC), summing to 53 s.", "BoltzTraP2, band interpolation and Boltzmann transport, 2 runs (4 atoms, 7 bands): 11 s (330 irreducible k-points) and 16 s (163 irreducible k-points) on 4 vCPUs (AMD EPYC).", "Together these used 16 vCPU-minutes."]}}